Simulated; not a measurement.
{"formula": "Ba4CaAg", "space_group": "C2/c", "property": "electric field gradients and quadrupole couplings", "method": {"name": "r²SCAN", "program": "dft", "known_error": "In our tests on 74 crystals, none a known magnet or with a U, 83 quadrupole couplings lay typically 10% from the measured ones, but small ones can be far off, and in four salts with nearly degenerate d orbitals Fe's Mössbauer splittings were mostly 1.6 to 3 times too large."}, "caution": "Some of these results are doubtful; see the notes after them.", "structure": {"cell": {"a": 11.221, "b": 15.62, "c": 7.599, "beta": 107.06}, "sites": [["Ba", "8f", 0.1083, 0.1621, 0.0489], ["Ba", "8f", 0.222, 0.4073, 0.3792], ["Ca", "4e", 0, 0.6161, 0.25], ["Ag", "4e", 0, 0.9994, 0.25]], "relaxed_in": "r²SCAN", "starting_structure": "a calculated one from the Alexandria database"}, "values": {"sites": null}, "ground_state": {"method": "r²SCAN", "program": "dft", "energy_above_hull_meV_per_atom": 71, "magnetic_order": "ferromagnetic", "kind_of_order_is_decided_in_this_method": false}, "notes_on_the_results": {"notes": ["The run for the nuclei lost most of the crystal's weak moments, so its values aren't those of the magnetic state.", "The gradients are for atoms at rest. Vzz is the tensor's principal value of largest size, in 10²¹ V/m², and η its asymmetry. C_Q is the size of eQVzz/h, for ¹³⁷Ba, which has spin 3/2 and Q = +236 mb (Stone, IAEA, INDC(NDS)-0833, 2021). A site's number counts its element's sites in the structure's order. None is given as a value, since a gradient at Ba didn't settle.", "At Ba1, Vzz = −4.34 at 33° to its shortest bond (to Ag) and η = 0.31, so ¹³⁷Ba has C_Q = 24.8 MHz and its NQR line at 12.6 MHz. A coarser mesh of k-points changes it by 22%.", "The gradient at Ba2 didn't settle, since its Vzz of about +2.59 changes by 1.00 on a coarser mesh of k-points.", "Vzz at other sites: Ca −0.76, Ag −5.77 (with η = 0.96, so of unsure sign). Vzz at Ca is unsure, since it changes much with the k-points.", "At another element's site that isn't called unsure, a coarser mesh of k-points may change the gradient by up to a quarter, or by 0.04 × 10²¹ V/m² where it is small.", "The remaining notes are on the crystal's structure and ground state.", "The magnetic order is undecided, since the states that were compared may fill their orbitals differently. DFT often gives a metal weak moments that the real one lacks, so this one's may not be real.", "In the search of magnetic orders, one start lost its moments as it relaxed, and ended about 26 meV per atom below the ground state that is given, in another structure. So the crystal has a lower form."]}, "run_times": {"this_property": ["r²SCAN single point with electric field gradients (12 atoms, 324 k-points, spin-polarised): 10 min on 32 vCPUs (Intel Xeon).", "r²SCAN single point with electric field gradients (12 atoms, 150 k-points, spin-polarised): 17 min on 16 vCPUs (AMD EPYC).", "Together these used 9.8 vCPU-hours."]}}